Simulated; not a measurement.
{"formula": "MnPd5", "space_group": "P-62m", "property": "surface energy and work function", "of": {"face": "(1 0 -1 0)", "termination": "2 Pd, with MnPd at 1.38 Å beneath it as cut"}, "method": {"name": "r²SCAN on a slab", "program": "dft", "known_error": "In our r²SCAN tests on four faces of Fe and Ni, work functions were 0.25 to 1.0 eV too low, and Fe's mean surface energy matched measurement; other magnets' are untested."}, "notes": ["The slab was started in the crystal's magnetic order, and no other was tried at the face.", "The surface stress is rough: in our test on one face of a metal, it went from 0.8 to 1.9 N/m with the mesh and the thickness.", "The moments are sizes, for each element's outermost atoms, however deep those lie. Each is within a sphere whose radius is about 0.4 of its atom's shortest bond, so a change in that bond at the face changes the value by that alone.", "The cut breaks 46.3 Pd–Pd (2.76 to 2.77 Å) and 9.3 Mn–Pd (2.77 Å) bonds per nm², for the two new faces together.", "The slab is bare and stoichiometric. A learned potential (PET-OMat) chose its cut and starting positions, from which r²SCAN relaxed it. A reconstruction may have been missed, and no other thickness was tried.", "The remaining notes are on the crystal's structure and ground state.", "r²SCAN can give a metal moments that are too large, or that the real one lacks, and can choose the wrong order."], "values": {"surface_energy_J_per_m2": 1.8, "work_function_eV": 4.66, "tensile_surface_stress_averaged_over_directions_N_per_m": 1.7, "outer_atoms_move_out_from_slab_middle_A": {"Pd": -0.07}, "moment_within_spheres_of_topmost_atoms_μB": {"Mn": 4.23}, "their_moment_within_spheres_in_the_crystal_μB": {"Mn": 4.23}}, "structure": {"cell": {"a": 4.799, "c": 4.501}, "sites": [["Mn", "1a", 0, 0, 0], ["Pd", "2c", "1/3", "2/3", 0], ["Pd", "3g", 0.3333, 0, 0.5]], "relaxed_in": "r²SCAN", "starting_structure": "a calculated one from the Open Quantum Materials Database", "slab": {"atoms": 18, "thickness_A": 12.5, "surface_cell": {"a": 4.5, "b": 4.8, "gamma": 90.0}}}, "ground_state": {"method": "r²SCAN", "program": "dft", "energy_above_hull_meV_per_atom": 30, "magnetic_order": "ferromagnetic"}, "notes_on_the_results": {"notes": ["The remaining notes are on the crystal's structure and ground state.", "The crystal lies 30 meV per atom above another structure of this formula, one built by analogy with a form of FePd₅, in space group Cmmm."]}, "run_times": {"this_property": ["The learned potential PET-OMat, first guess at the structure, which DFT may not use (6 atoms): 11 s on 4 vCPUs (Intel Xeon).", "The learned potential PET-OMat, screening and relaxations of candidate slabs, 3 runs (at most 96 atoms): from 25 s (1 face) to 2.4 min (13 faces) on 16 vCPUs, summing to 3.6 min.", "r²SCAN relaxation in a fixed cell, 5 runs (spin-polarised, cell with vacuum, 4 steps): from 32 s (18 atoms, 64 k-points) to 4.3 min (48 atoms, 24 k-points) on 16 vCPUs, summing to 9.9 min.", "r²SCAN single point, 7 runs (spin-polarised): from 65 s (18 atoms, 144 k-points, cell with vacuum) to 6.6 min (48 atoms, 54 k-points, cell with vacuum) on 16 vCPUs (Intel Xeon), summing to 25 min.", "r²SCAN single point, 3 runs (6 atoms, spin-polarised): from 27 s (2,160 k-points) to 3.2 min (2,376 k-points) on 4 vCPUs (AMD EPYC), summing to 5.5 min.", "Together these used 11 vCPU-hours.", "These runs were for 5 cuts of its faces together."]}}